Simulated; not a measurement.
{"defect": "a vacancy of O", "place": "5.0 Å into the amorphous In₂O₃ from interface 1, amorphous In₂O₃ under amorphous HfO₂", "stack": "amorphous HfO₂ on amorphous In₂O₃", "series": ["the O vacancy in a stack of amorphous HfO₂ on amorphous In₂O₃, by its depth at interface 1, amorphous In₂O₃ under amorphous HfO₂"], "model": "The clean cell has 250 atoms and is 11.0 × 11.0 Å in the plane. It repeats 14 Å of amorphous In₂O₃ and 12 Å of amorphous HfO₂, with no vacuum. The periodic stack has 14 Å of amorphous In₂O₃ and 12 Å of amorphous HfO₂, with two abrupt interfaces and no hydrogen. Both glasses were melted and quenched together, with walls to keep their cations from mixing, on the learned potential NEP89, and then annealed on the learned potential PET-MAD, while a restraint kept the layers from polarising along the normal. This one was chosen from 8 that r²SCAN relaxed, by their energies, gaps, built-in fields and odd coordinations. r²SCAN aged it by keeping whichever of 420 local disturbances lowered it without ordering the glass further, and relaxed its atoms and its period at a fixed area. It is one model of many possible local structures.", "method": "Plane-wave PAW DFT in our DFT code, with waves that fade out about a cutoff of 510 eV and end at 561, the one k-point (¼, ¼, ¼) and 0.01 eV of Gaussian smearing. The meta-GGA r²SCAN and the screened hybrid HSE06 each relaxed all the atoms, at a fixed lattice. The learned potential PET-MAD, which knows no charge, relaxed 42 starts near this site and proposed 10 forms. Rough neutral single points, and then the relaxed states' orbitals, suggested which charges could be stable with the Fermi level between about -0.2 and 2.3 eV on HSE06's scale below. No charge past ±4 was tried, nor past ±2 in a cell that differs from the clean one only by an O atom or an added H. r²SCAN relaxed the likeliest forms, and some that were built by rule, with the charge +2, +1 or 0. In each charge that it held, it also relaxed any new form among the lowest two that another learned potential found from those forms and 32 or more distortions. That search had two rounds, whose starts and forms are counted together, repeats included. The second had more and other distortions, and handed up to twice as many forms to r²SCAN. HSE06 relaxed the lowest of them and further starts, with the charge +2, +1 or 0. Each charge's lowest state was then solved again, in every functional, with a free spin and a search for lower electronic states. A charge counts only if it stays at the defect. Its periodic images are removed by this study's own solution of Komsa and Pasquarello's model, with a Gaussian charge and a fitted dipole between layers of calculated permittivity, lined up at the far atoms. As a check, HSE06 relaxed each state again in a cell of twice the area, without that search. A layer's band edges are calculated apart, in the same functional on a k-mesh, and lined up by the potential at its inner atoms. They are the bulk material's, and lack a thin layer's confinement, though a monolayer's are those of the lone sheet. A crystal's have r²SCAN's shift from spin–orbit coupling, which nothing else has, and a glass's lie in the tails of its bands. No energy has vibrations or temperature.", "known_errors": "Against 10 measured levels of dangling bonds at Si and SiC under SiO₂, HSE06 was 0.58 eV off on average (28% of the gap). That failed our check, as it did no better between like cases than predicting no change. On Si its +1/0 levels were on average 0.31 eV too low (28%), and its 0/−1 levels 0.13 eV too high (12%). On SiC those of a C adatom over a second-layer C, which may not be the measured centre, were 2.01 eV too high (62%). Against 46 measured levels of main-group defects in bulk crystals, placed in the middle of such stacks' channels, HSE06 gave a value for 43, and was 0.13 eV off on average (7% of the gap). That missed our marks, but beat predicting no change between like cases. Against 24 measured levels of transition metals placed likewise, HSE06 was 0.18 eV off on average (13% of the gap). That passed our check. Against 9 measured levels in insulators, which are less surely assigned, HSE06 gave a value for 7, and was 0.54 eV off on average (8% of the insulator's calculated gap), mostly too low. That missed our marks, but beat predicting no change between like cases. Against 36 measured valence offsets at insulators, HSE06 was 0.73 eV off on average (36% of their size), mostly too low. That missed our marks, but beat predicting no change between like cases. HSE06's isotropic hyperfine couplings were a median of 22% from 9 measured ones. That missed our marks, but beat predicting no change between like cases. A 4×4 k-mesh moved r²SCAN's formation energies of seven defects by up to 0.03 eV (about 1%) in a stack on Si that is 12 Å wide, and a Si vacancy's by 0.18 eV (about 5%) in one of 11 Å. The search for forms had one round unless the method says two, and it can miss a lower one, above all in a glass. After one round, a harder search put some charge over 0.1 eV lower in r²SCAN in 18 of 70 random defects, by 0.55 eV on average (19% of those formation energies) and up to 1.3. After two, a third round did so in 8 of 50 others, by 0.47 eV on average (23% of those formation energies) and up to 1.0. A state with fewer than two unpaired electrons had our DFT code's light search for lower electronic states, and its standard one lowered none of 180 such states. In 139 defects, VASP's r²SCAN levels on the same structures differed by 0.02 eV on average (0.8% of the first layer's HSE06 gap).", "notes": ["In HSE06's charge +2 every held start rebonded, so that the defect left the site at which it was made, or spread into the glass. A level to a charge that stayed includes that rearrangement, which needn't be undone when the carrier returns.", "In HSE06's charge +2 the atoms that have moved or rebonded reach nearly or right across the cell, so that form may need its own periodic images. ", "No vacancy was annealed. An ionic glass can close up around an ionised one, so charge +2 may reach lower forms, which would raise its levels. In two bulk cells of amorphous IGZO, anneals gained 0.5 to 0.9 eV, though much of that may have been the glass's own ageing.", "A level within about 1 eV of an edge of amorphous In₂O₃ may be that of a carrier which the glass traps by itself, beside the defect.", "At a level outside the gap of amorphous In₂O₃, one of the two charges would in time give its carrier to those bands. It stays at the defect here, since this thin cell's gap is wider or its own atoms hold it."], "conventions": "Edges, levels and orbitals count from each functional's own valence edge of amorphous In₂O₃, where that layer comes nearest to the defect. A formation energy has the Fermi level there, and exchanges atoms with O₂ molecules. Atoms keep their numbers in the clean stack. The near atoms' places count from the defect's centre, with z across the layers. Each is at its periodic image nearest that, so a bond may cross the cell's edge. An IAO charge is an atom's charge in our DFT code's intrinsic atomic orbitals. A distortion includes any shift of whole layers against each other, which so small a cell can exaggerate.", "the_site_in_the_clean_stack_in_HSE06": {"atoms": [{"atom": "O111", "bonds_angstrom": ["In 2.089", "In 2.099", "In 2.357", "In 2.378"], "bond_angles_degrees": [81.1, 88.2, 99.6, 106.1, 115.6, 154.5], "iao_charge": -0.82}], "distances_between_its_neighbours_angstrom": [3.08, 3.1, 3.43, 3.54, 3.57, 4.35]}, "band_edges_eV": {"HSE06": {"amorphous In₂O₃": {"valence": 0.0, "conduction": 2.04}, "amorphous HfO₂": {"valence": -0.22, "conduction": 5.34}}, "HISS": {"amorphous In₂O₃": {"valence": 0.0, "conduction": 2.96}, "amorphous HfO₂": {"valence": -0.24, "conduction": 6.11}}, "TASK": {"amorphous In₂O₃": {"valence": 0.0, "conduction": 2.02}, "amorphous HfO₂": {"valence": -0.21, "conduction": 5.1}}, "r²SCAN": {"amorphous In₂O₃": {"valence": 0.0, "conduction": 1.12}, "amorphous HfO₂": {"valence": -0.21, "conduction": 4.24}}}, "lowest held charges as the Fermi level rises through the gap of amorphous In₂O₃": {"HSE06": ["+2"], "HISS": ["+2"], "TASK": ["+2"], "r²SCAN": ["+2"]}, "charge_transition_levels": [{"charges": "+2/0", "eV": {"HSE06": 3.15, "HISS": 3.95, "TASK": 2.39, "r²SCAN": 2.21}, "against amorphous In₂O₃": {"over the conduction edge": ["HSE06", "HISS", "TASK", "r²SCAN"]}, "in_HSE06": {"both_charges_can_be_the_lowest": true, "mass_weighted_distortion_angstrom_root_u": 29.5, "note": "The two charges differ in their bonds, so the distortion and any relaxation energy include that rebonding, which may have a barrier.", "from the edges of amorphous In₂O₃, eV": {"over_valence": 3.15, "under_conduction": -1.11}, "from the edges of amorphous HfO₂, eV": {"over_valence": 3.36, "under_conduction": 2.19}}}], "charge_states": [{"charge": "+2", "formation_energy_eV": {"HSE06": -3.39, "HISS": -4.49}, "in_HSE06": {"net_spin_moment_mu_B": 0, "atoms": [{"atom": "In51", "bonds_angstrom": {"O61": 2.076, "O109": 2.168, "O83": 2.173, "O128": 2.271, "O121": 2.272, "O127": 2.32}, "iao_charge": 1.24, "iao_charge_in_the_clean_stack": 1.25}, {"atom": "In12", "bonds_angstrom": {"O61": 2.048, "O130": 2.066, "O220": 2.118, "O107": 2.14, "O87": 2.308}, "iao_charge": 1.23, "iao_charge_in_the_clean_stack": 1.23}, {"atom": "In23", "bonds_angstrom": {"O96": 2.076, "O109": 2.08, "O73": 2.141, "O117": 2.2, "O127": 2.271}, "iao_charge": 1.25, "iao_charge_in_the_clean_stack": 1.23}, {"atom": "In15", "bonds_angstrom": {"O127": 2.125, "O88": 2.125, "O96": 2.128, "O64": 2.144, "O87": 2.159}, "iao_charge": 1.21, "iao_charge_in_the_clean_stack": 1.22}, {"atom": "In2", "bonds_angstrom": {"O223": 2.105, "O54": 2.118, "O67": 2.139, "O216": 2.266, "O73": 2.312, "O122": 2.312}, "iao_charge": 1.26, "iao_charge_in_the_clean_stack": 1.25}, {"atom": "O79", "bonds_angstrom": {"In48": 2.07, "In4": 2.09, "In8": 2.1}, "bond_angles_degrees": [102.9, 108.4, 124.4], "iao_charge": -0.83, "iao_charge_in_the_clean_stack": -0.79}, {"atom": "In5", "bonds_angstrom": {"O202": 2.055, "O173": 2.073, "O107": 2.124, "O128": 2.145, "O61": 2.296}, "iao_charge": 1.22, "iao_charge_in_the_clean_stack": 1.2}, {"atom": "O239", "bonds_angstrom": {"In11": 2.021, "In44": 2.058, "In8": 2.09}, "bond_angles_degrees": [98.4, 121.3, 139.6], "iao_charge": -0.83, "iao_charge_in_the_clean_stack": -0.82}], "distances_across_the_defect_angstrom": {"In51–In23": 3.22, "In12–In15": 3.24, "In23–In15": 3.28, "In51–In15": 3.51, "In51–In12": 3.85, "In12–In23": 4.33}, "new_bonds_angstrom": {"In2–O216": 2.27, "In5–O107": 2.12, "In7–O202": 2.27, "In8–O64": 2.4, "In17–O57": 2.5, "In51–O61": 2.08, "Hf138–O227": 2.51}, "broken_bonds_angstrom": {"In2–O79": 3.18, "In5–O239": 4.25, "In7–O61": 3.19, "In8–O96": 3.66, "In24–O61": 3.93, "In46–O225": 3.34, "O107–Hf139": 3.17, "O129–Hf131": 3.09, "Hf166–O197": 3.18, "Hf169–O183": 3.34}, "largest_move_of_a_host_atom_angstrom": {"within 5 Å": 1.46, "beyond": 1.13}, "included_correction_for_periodic_images_eV": 0.09, "near_atoms_angstrom": {"O96": [0.49, -1.33, -0.16], "O61": [0.31, 1.56, 0.63], "In12": [-0.26, 0.15, 2.01], "In15": [2.25, -0.15, -0.01], "In23": [-0.07, -1.05, -2.14], "In51": [-0.13, 2.06, -1.34], "O127": [1.53, 0.54, -1.89], "O109": [-1.35, 0.58, -2.33], "O87": [2.01, -0.25, 2.13], "O220": [-2.32, -0.32, 2.1], "In44": [0.18, -3.01, 1.04], "O130": [-0.14, -1.77, 2.76], "O117": [-1.92, -2.24, -2.0], "O107": [-0.13, 1.81, 3.36], "In5": [-0.48, 3.31, 1.89], "O128": [-1.11, 3.71, -0.12], "O121": [1.57, 3.52, -0.97], "O88": [3.74, 1.26, 0.56], "O64": [3.65, -1.66, -0.61], "In39": [-3.49, -0.84, -2.18], "O73": [0.3, -2.4, -3.76], "O83": [-0.86, 3.22, -3.03], "O239": [1.18, -4.36, -0.15], "In8": [3.14, -3.8, 0.34], "O202": [1.29, 4.21, 2.42], "O67": [3.14, -1.98, -3.41], "In11": [0.2, 5.17, -1.13], "O173": [-2.25, 4.28, 2.35], "In2": [2.13, -3.8, -3.92], "O223": [0.68, -5.04, -3.02], "In48": [4.74, -2.73, -2.29], "O79": [4.01, -4.48, -1.45], "O216": [2.21, -2.86, -5.98], "O122": [4.41, -4.04, -4.26], "In4": [-5.49, 5.07, -1.55], "O54": [2.29, 5.43, -5.08]}}, "higher_forms_without_the_electronic_search": {"r²SCAN": [{"eV_higher": 0.29, "net_spin_moment_mu_B": 0, "new_bonds_angstrom": {"In16–O74": 2.43, "In16–O184": 2.19, "In23–O78": 2.23, "In28–O125": 2.3, "In42–O209": 2.29, "In49–O223": 2.31, "In50–O240": 2.22, "In51–O61": 2.13, "Hf138–O227": 2.44}, "broken_bonds_angstrom": {"In5–O239": 3.15, "In7–O61": 3.4, "In19–O209": 2.83, "In24–O61": 3.71, "In34–O86": 2.76, "In37–O240": 2.88, "In39–O125": 3.17, "In42–O81": 2.85, "In45–O223": 3.66, "In49–O194": 2.58, "Hf138–O184": 3.01}}, {"eV_higher": 0.49, "net_spin_moment_mu_B": 0, "new_bonds_angstrom": {"In16–O184": 2.27, "In51–O61": 2.16, "Hf138–O227": 2.47}, "broken_bonds_angstrom": {"In5–O239": 3.34, "In7–O61": 3.24, "In8–O96": 2.88, "In24–O61": 3.76, "Hf138–O184": 2.94}}]}}, {"charge": "0", "formation_energy_eV": {"HSE06": 2.9, "HISS": 3.41, "r²SCAN": 3.1}, "in_HSE06": {"net_spin_moment_mu_B": 0, "atoms": [{"atom": "In51", "bonds_angstrom": {"O109": 2.259, "O128": 2.273, "O121": 2.335, "O83": 2.399, "In12": 3.046}, "iao_charge": 0.88, "iao_charge_in_the_clean_stack": 1.25}, {"atom": "In12", "bonds_angstrom": {"O107": 2.165, "O130": 2.19, "O220": 2.202, "O61": 2.282, "O87": 2.407, "In51": 3.046}, "iao_charge": 0.97, "iao_charge_in_the_clean_stack": 1.23}, {"atom": "In23", "bonds_angstrom": {"O127": 2.126, "O109": 2.143, "O73": 2.146, "O117": 2.168, "O96": 2.268}, "iao_charge": 1.21, "iao_charge_in_the_clean_stack": 1.23}, {"atom": "In15", "bonds_angstrom": {"O64": 2.038, "O87": 2.087, "O127": 2.092, "O88": 2.214, "O96": 2.257}, "iao_charge": 1.19, "iao_charge_in_the_clean_stack": 1.22}], "distances_across_the_defect_angstrom": {"In51–In12": 3.05, "In51–In23": 3.27, "In23–In15": 3.29, "In12–In15": 3.6, "In51–In15": 3.68, "In12–In23": 4.52}, "new_bonds_angstrom": {"In12–In51": 3.05}, "largest_move_of_a_host_atom_angstrom": {"within 5 Å": 0.35, "beyond": 0.14}, "localised_orbitals": [{"eV": 1.62, "spin": "both", "filling": 1.0, "share_on_the_near_atoms": 0.79, "largest_shares": {"In51": 0.24, "In12": 0.14, "O61": 0.1, "O109": 0.07}}], "included_correction_for_periodic_images_eV": 0.0, "near_atoms_angstrom": {"In51": [-0.36, 1.62, -0.94], "In12": [-0.34, 0.52, 1.9], "O127": [1.57, 0.15, -1.81], "In15": [2.49, -0.53, -0.05], "In23": [0.13, -1.36, -2.19], "O109": [-1.34, 0.19, -2.39], "O87": [1.94, -0.24, 1.94], "O96": [1.29, -2.38, -0.53], "O130": [-0.24, -1.6, 2.45], "O61": [0.75, 2.52, 1.76], "O220": [-2.43, -0.17, 2.09], "In44": [0.08, -3.13, 1.02], "O121": [1.44, 3.1, -1.0], "O117": [-1.71, -2.47, -1.93], "O128": [-1.28, 3.47, 0.01], "O88": [3.67, 1.24, 0.55], "In39": [-3.3, -0.92, -2.09], "O107": [-0.12, 1.06, 3.98], "O83": [-0.94, 2.97, -2.83], "O64": [4.22, -1.19, -0.9], "O73": [0.51, -2.73, -3.79]}}, "change of HSE06's formation energy in a cell of twice the area, eV": -0.06}], "to_add_to_HSE06's_formation_energies_eV": {"with O from amorphous In₂O₃ that is in equilibrium with the element In": -2.47}, "charges_tried_and_not_held": {"HSE06": {"+1": "an electron lay in the stack's own empty states, wholly or in part"}, "r²SCAN": {"+1": "an electron lay in the stack's own empty states, wholly or in part"}}, "agreement_of_the_functionals": {"formation_energies_of_one_sign": "2 of 2"}, "run_times": ["r²SCAN relaxation in our DFT code, 12 runs (249 to 250 atoms): 114 to 1,048 s each on 16 vCPUs (AMD EPYC, Intel Xeon).", "search of the defect's forms with the learned potential PET-MAD, 2 runs (249 atoms): 234 to 307 s each on 16 vCPUs (Intel Xeon).", "r²SCAN single point with a search for lower states in our DFT code, 3 runs (249 to 250 atoms): 163 to 317 s each on 32 vCPUs (AMD EPYC, Intel Xeon).", "r²SCAN rough single points on the proposed forms in our DFT code, 2 runs (249 atoms): 46 to 618 s each on 16 vCPUs (AMD EPYC, Intel Xeon).", "r²SCAN relaxation in our DFT code (249 atoms): 20 s on one H100.", "relaxations with a learned potential, and not DFT, 4 runs (249 atoms): 6 to 22 s each on one shared H100.", "HSE06 relaxation in our DFT code (250 atoms): 29 s on one H200.", "HSE06 single point with a search for lower states in our DFT code (250 atoms): 55 s on one H200.", "HSE06 relaxation in our DFT code, 3 runs (249 atoms): 385 to 1,483 s each on 32 vCPUs (AMD EPYC).", "HSE06 single point with a search for lower states in our DFT code, 2 runs (249 atoms): 1,526 to 2,342 s each on 32 vCPUs (AMD EPYC).", "HISS single point with a search for lower states in our DFT code, 2 runs (249 atoms): 1,870 to 2,558 s each on 32 vCPUs (AMD EPYC, Intel Xeon).", "HISS single point with a search for lower states in our DFT code (250 atoms): 83 s on one H200.", "TASK single point with a search for lower states in our DFT code, 3 runs (249 to 250 atoms): 154 to 405 s each on 32 vCPUs (AMD EPYC).", "HSE06 relaxation in our DFT code (500 atoms): 877 s on 60 vCPUs (Intel Xeon).", "HSE06 relaxation in our DFT code, 2 runs (499 atoms): 83 s each on one H100."]}